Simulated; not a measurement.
{"material": "Fd-3m ZrMo₂(111) on P4/mmm FePt(101)", "family": "joints between two conductors", "design": {"substrate": "FePt", "film": "ZrMo2", "fit": 1}, "method": "One abrupt interface between two stoichiometric slabs in vacuum, at 0 K, with the film strained to the substrate. Indices are on the axes of each space group's standard setting. Each crystal was relaxed beforehand in r²SCAN+rVV10 in VASP. The learned potential PET-MAD ranked its faces and endings, and with D3 chose the arrangement, and but for magnetic metals and some other magnets set the film's thinning and inner displacements and each slab's far face, which DFT holds as they are. r²SCAN+rVV10 in our DFT code (PAW, 480 eV, dipole correction) relaxed up to 6 Å on each side of the interface, and the same atoms of each slab alone, for up to three pairs of endings. The values are those of the pair with the highest work of separation less the cost of its two cuts, which is the potential's less what the bare slabs gain in DFT.", "check_against_measurements": {"summary": "The works were compared with published values for 30 pairs. The 6 pairs of solid elements, whose values rest on estimated surface energies, were 0.27 J/m² off (root mean square), but the 24 of a metal on a carbide, nitride or boride, mostly measured as liquid drops and then raised by 28% (the median by which the solid metals' calculated surface energies exceed their liquids' measured surface tensions), were 1.3 J/m² too high on average, and their differences hardly beat predicting none (1.15 against 1.26 J/m²). The work functions of 41 faces, nearly all of elements, were 0.31 eV off, and 0.11 eV too low on average. Works between other compounds, and the distance, are unchecked. About a fifth of the library was added after this comparison: most of its magnets, ordered alloys and semimetals, every crystal of over 24 atoms, and those with Pr, Nd or a noble gas.", "properties": {"work of separation": {"bar": "missed, with an error in a change of 1.18 J/m², against a bar of 0.45 and 1.44 for predicting no change", "least_change_taken_as_resolved": "1.45 J/m²"}, "contact potential": {"bar": "missed, with an error in a change of 0.41 eV, against a bar of 0.30 and 0.82 for predicting no change", "least_change_taken_as_resolved": "0.45 eV"}}}, "warnings": ["Nothing tests how far the two crystals would react in time, or whether this interface could be grown. Other faces, endings or oxygen contents can give very different values."], "substrate": {"formula": "FePt", "space_group": "P4/mmm", "lattice_lengths_A": [2.727, 2.727, 3.709], "face": "(101)", "cells_in_the_ending": 1, "outer_planes_before_relaxing": "FePt, FePt at 2.2 Å", "on_the_relaxed_bare_face": "each element's outermost atom lies at a depth of 0.0 Å for Fe and 0.3 Å for Pt", "bare_work_function_eV": 4.8}, "film": {"formula": "ZrMo2", "space_group": "Fd-3m", "lattice_lengths_A": [7.587, 7.587, 7.587], "face": "(111)", "cells_in_the_ending": 1, "outer_planes_before_relaxing": "Mo₃, Zr at 1.6 Å, Mo at 2.2 Å, Zr at 2.7 Å", "on_the_relaxed_bare_face": "each element's outermost atom lies at a depth of 0.0 Å for Mo and 1.6 Å for Zr", "note": "The lattice lengths are the unstrained crystal's, and the bare levels the strained film's.", "bare_work_function_eV": 4.69}, "fit": "1 cell of ZrMo₂(111) on 2 of FePt(101), with [10-1] along [1-1-1], in 25.1 Å² and 42 atoms; the film is strained by +1.7% and −0.9% in the plane and −0.5% along its normal", "values": {"work_of_separation_J_per_m2": 4.68, "shortest_distance_across_A": 2.7, "contact_potential_eV": -0.11}, "standard_errors": {}, "definitions": {"work_of_separation_J_per_m2": "The energy to part the interface into two relaxed slabs, with the film still strained.", "shortest_distance_across_A": "The shortest distance between an atom of the substrate and one of the film.", "contact_potential_eV": "The film's work function less the substrate's, on the bare faces that join."}, "search": ["the learned potential PET-MAD, with D3's dispersion, relaxed 48 placings of 3 pairs of endings, and has a work of separation of 5.69 J/m² for this one", "FePt ends, before relaxing and in one cell of its face, in FePt, FePt at 2.2 Å", "ZrMo₂ ends, before relaxing and in one cell of its face, in Mo₃, Zr at 1.6 Å, Mo at 2.2 Å, Zr at 2.7 Å", "FePt's (101) is (111) on the fcc-like axes that are often used for it", "the potential has no spin, and was given Cr in place of Fe", "in the search, ferromagnetic FePt kept its bulk's structure throughout"], "other_endings": ["in the same DFT with ZrMo₂ ending in Zr, Mo at 0.5 Å, Zr at 1.1 Å, Mo₃ at 2.7 Å, which ranks 0.18 J/m² behind: contact potential −1.36 eV and work of separation 4.55 J/m², with a bare work function of 3.45 eV for ZrMo₂ and Zr–Fe nearest across (its joined cell's furthest atom, of Fe, moved 0.54 Å)"], "bonding": "shortest distance across 2.70 Å (Mo–Fe, the film's atom first); contacts within 1.17 times their covalent radii and 0.7 Å of both atoms' shortest: Mo–Fe 15.9 per nm² at 2.70–2.77 Å, Mo–Pt 19.9 per nm² at 2.71–2.73 Å", "structure": {"cell_A": [[2.727, 4.604, 0.0], [-2.727, 4.604, 0.0], [0.0, 0.0, 38.4]], "symbols": "Fe Pt Fe Pt Fe Pt Fe Pt Fe Pt Fe Pt Fe Pt Fe Pt Fe Pt Fe Pt Fe Pt Fe Pt Zr Mo Zr Mo Mo Mo Zr Mo Zr Mo Mo Mo Zr Mo Zr Mo Mo Mo", "substrate_atoms": 24, "positions_from_the_learned_potential_A": [[-0.0, 1.13, 7.05], [1.36, 3.43, 7.05], [-0.0, 2.75, 9.25], [-1.36, 5.05, 9.25], [0.0, 4.36, 11.44], [-1.36, 6.66, 11.44], [-0.0, 1.37, 13.64], [1.36, 3.67, 13.64], [0.0, 2.99, 15.84], [-1.36, 5.29, 15.84], [0.0, 0.0, 18.04], [1.36, 2.3, 18.04], [0.0, 5.73, 7.05], [-1.36, 3.43, 7.05], [-0.0, 7.35, 9.25], [1.36, 5.05, 9.25], [-0.0, 8.96, 11.44], [1.36, 6.66, 11.44], [-0.0, 5.98, 13.64], [-1.36, 3.67, 13.64], [0.0, 7.59, 15.84], [1.36, 5.29, 15.84], [0.0, 4.6, 18.04], [1.36, 6.91, 18.04], [-1.37, 5.54, 31.35], [1.36, 4.01, 30.88], [-1.37, 2.46, 30.42], [1.36, 2.44, 28.82], [-0.0, 0.15, 28.83], [-0.01, 4.75, 28.83], [-1.37, 2.44, 27.2], [-1.38, 5.5, 26.68], [1.35, 3.97, 26.13], [-1.37, 3.98, 24.49], [-0.01, 6.28, 24.49], [-0.0, 1.68, 24.49], [1.36, 3.99, 22.93], [-1.37, 2.47, 22.35], [-1.37, 5.54, 21.73], [1.36, 5.41, 20.25], [0.01, 3.27, 20.16], [-0.01, 7.87, 20.16]], "relaxed_positions_A": [[0.0, 1.13, 7.05], [1.36, 3.43, 7.05], [0.0, 2.75, 9.25], [-1.36, 5.05, 9.25], [0.0, 4.36, 11.44], [-1.36, 6.66, 11.44], [-0.0, 1.4, 13.66], [1.36, 3.69, 13.64], [0.01, 2.97, 15.86], [-1.36, 5.28, 15.82], [-0.05, -0.08, 17.95], [1.36, 2.17, 18.15], [0.0, 5.73, 7.05], [-1.36, 3.43, 7.05], [0.0, 7.35, 9.25], [1.36, 5.05, 9.25], [0.0, 8.96, 11.44], [1.36, 6.66, 11.44], [0.0, 6.0, 13.66], [-1.36, 3.69, 13.63], [-0.01, 7.58, 15.86], [1.36, 5.29, 15.82], [0.05, 4.53, 17.95], [1.36, 6.91, 18.07], [-1.36, 5.47, 31.44], [1.37, 3.93, 30.97], [-1.36, 2.38, 30.51], [1.37, 2.37, 28.91], [0.01, 0.07, 28.92], [0.0, 4.67, 28.92], [-1.36, 2.36, 27.29], [-1.36, 5.42, 26.77], [1.36, 3.9, 26.22], [-1.36, 3.89, 24.58], [-0.01, 6.18, 24.57], [0.01, 1.58, 24.57], [1.36, 3.88, 22.96], [-1.36, 2.34, 22.42], [-1.36, 5.41, 21.78], [1.36, 5.3, 20.26], [0.01, 3.15, 20.27], [-0.01, 7.76, 20.27]], "largest_force_eV_per_A": 0.048}, "run_times": ["structure search with the learned potential PET-MAD and D3 (42 atoms): 147 s on 16 vCPUs (Intel Xeon).", "r²SCAN+rVV10 relaxation of a slab in our DFT code, 6 runs (18 to 42 atoms): 47 to 976 s each on 16 vCPUs (AMD EPYC, Intel Xeon).", "r²SCAN+rVV10 single point of a slab in our DFT code, 5 runs (18 to 42 atoms): 27 to 692 s each on 16 vCPUs (AMD EPYC, Intel Xeon)."]}